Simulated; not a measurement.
{"formula": "C13H11N", "space_group": "Pc", "property": "relaxed structure and formation energy", "method": {"name": "r²SCAN+rVV10", "program": "dft", "known_error": "On molecular and organic crystals with hydrogen in our tests, none with a Hubbard U, it put 14 formation energies 0.1 eV per atom below their measured enthalpies, and made volumes 5% too small, on average. Its competing phases and elements may have used any of our builds. Put on one zero, their energies agreed within 0.13 meV per atom in nine of ten, but about one magnetic run in fifty ended in another state."}, "notes": ["A learned potential took the relaxation's first steps, and DFT finished it. No distortion of lower symmetry was looked for, except any that an order of spins or orbitals brings, so the crystal may be unstable against one.", "The hull is built from a list of measured and predicted phases of these elements, in the same method. Most of those were relaxed by a learned potential and then loosely by DFT, which in a few left the potential's cell as it was.", "The formation energy leaves out zero-point energy, which matters with so much hydrogen.", "The cohesive energy is relative to free atoms, and not to free molecules.", "An organic compound can lie far above the hull and still keep, since its bonds change only over high barriers.", "The groups are judged by their atoms' distances, and leave out bonds to metals.", "A label such as C1 counts that element's sites, in the structure's order.", "The formation energy is relative to graphite, H₂ molecules and N₂ molecules.", "Our list of phases has no other structure of this formula, so none was compared.", "In a crystal of molecules, the gap in r²SCAN+rVV10 was typically 35 to 45% narrower than by G₀W₀ in our tests."], "values": {"formation_energy_eV_per_atom": 0.021, "energy_above_hull_meV_per_atom": 182, "cohesive_energy_eV_per_atom": 5.21, "band_gap_eV": 2.45, "gap_is_direct": true, "least_direct_gap_eV": 2.45, "density_g_per_cm3": 1.29, "volume_Å3_per_atom": 9.34, "magnetic_order": "none", "covalent_groups_of_non_metals_per_formula_unit": {"C13H11N": 1}, "dimensions_of_bonding": 0, "is_polar": true, "nearest_neighbours_Å": {"C–H": 1.08, "C–N": 1.34, "C–C": 1.35}, "neighbours": {"C1 and C4": "1 H at 1.09 Å, 1 N at 1.34 Å and 1 C at 1.38 to 1.39 Å (N–C–C 124°)", "C2, C5, C6, C7, C8, C9, C11, C12 and C13": "1 H at 1.08 to 1.09 Å and 2 C at 1.35 to 1.45 Å (C–C–C 119 to 126°)", "C3 and C10": "3 C at 1.40 to 1.45 Å", "H1, H2, H3, H4, H5, H6, H7, H8, H9, H10 and H11": "1 C at 1.08 to 1.09 Å", "N": "2 C at 1.34 Å (116° apart)"}, "lowest_mixture_of_other_formulas": [{"formula": "C", "share_of_atoms": 0.44}, {"formula": "CH4", "space_group": "I-43m", "share_of_atoms": 0.4, "formation_energy_eV_per_atom": -0.258, "structure_is_from": "the Materials Project"}, {"formula": "NH3", "space_group": "P2_13", "share_of_atoms": 0.16, "formation_energy_eV_per_atom": -0.365, "structure_is_from": "the Materials Project"}], "energy_above_that_mixture_meV_per_atom": 182}, "structure": {"cell": {"a": 5.694, "b": 7.351, "c": 11.186, "beta": 94.38}, "sites": [["C", "2a", 0, 0.1306, 0], ["C", "2a", 0.0693, 0.1321, 0.8837], ["C", "2a", 0.2808, 0.2169, 0.8592], ["C", "2a", 0.3252, 0.2903, 0.0692], ["C", "2a", 0.3552, 0.2135, 0.7381], ["C", "2a", 0.4098, 0.2988, 0.9566], ["C", "2a", 0.4979, 0.203, 0.4852], ["C", "2a", 0.5549, 0.2874, 0.7026], ["C", "2a", 0.5753, 0.2056, 0.3708], ["C", "2a", 0.6312, 0.2843, 0.5816], ["C", "2a", 0.7889, 0.288, 0.3495], ["C", "2a", 0.8448, 0.3679, 0.5589], ["C", "2a", 0.9229, 0.3694, 0.4442], ["H", "2a", 0.089, 0.4339, 0.4287], ["H", "2a", 0.2365, 0.1416, 0.6736], ["H", "2a", 0.3319, 0.1376, 0.4994], ["H", "2a", 0.4234, 0.3547, 0.1448], ["H", "2a", 0.4688, 0.1416, 0.2981], ["H", "2a", 0.5741, 0.369, 0.9458], ["H", "2a", 0.673, 0.3579, 0.7682], ["H", "2a", 0.8536, 0.2856, 0.2606], ["H", "2a", 0.8374, 0.0631, 0.0194], ["H", "2a", 0.9493, 0.4333, 0.632], ["H", "2a", 0.9622, 0.0649, 0.8124], ["N", "2a", 0.1243, 0.2074, 0.0931]], "relaxed_in": "r²SCAN+rVV10", "before_relaxation": {"source": "a measured one from the Crystallography Open Database", "space_group": "Pc", "cell": {"a": 5.817, "b": 7.528, "c": 11.274, "beta": 93.26}, "sites": [["C", "2a", 0, 0.1293, 0], ["C", "2a", 0.0747, 0.13, 0.8852], ["C", "2a", 0.28, 0.2159, 0.8608], ["C", "2a", 0.3198, 0.2892, 0.0689], ["C", "2a", 0.3579, 0.2128, 0.7394], ["C", "2a", 0.4041, 0.2967, 0.9563], ["C", "2a", 0.5039, 0.2028, 0.487], ["C", "2a", 0.5515, 0.286, 0.7036], ["C", "2a", 0.5851, 0.206, 0.3737], ["C", "2a", 0.6281, 0.2848, 0.582], ["C", "2a", 0.7887, 0.2891, 0.3497], ["C", "2a", 0.8366, 0.3664, 0.558], ["C", "2a", 0.9119, 0.3687, 0.4434], ["H", "2a", 0.0526, 0.4268, 0.429], ["H", "2a", 0.2622, 0.1534, 0.6809], ["H", "2a", 0.3628, 0.1445, 0.5003], ["H", "2a", 0.4063, 0.3438, 0.1328], ["H", "2a", 0.4979, 0.1493, 0.3107], ["H", "2a", 0.5448, 0.3561, 0.9441], ["H", "2a", 0.6482, 0.344, 0.7623], ["H", "2a", 0.842, 0.2914, 0.2716], ["H", "2a", 0.8592, 0.0715, 0.0146], ["H", "2a", 0.9272, 0.4207, 0.6206], ["H", "2a", 0.9863, 0.072, 0.8232], ["N", "2a", 0.1202, 0.2077, 0.0915]]}}, "measured": ["Measured at 163 K: a = 5.817 Å, b = 7.528 Å, c = 11.274 Å and β = 93.26° (New Journal of Chemistry, 2002; COD 7050702). The relaxed volume is 5.3% smaller. In the measured cell, the relaxed fractional coordinates put every atom but H within 0.07 Å of its measured place, and every H within 0.23 Å. A measured place of H is often rough, above all where it was found with X-rays, which hardly see H and put it too near the atom that it is bonded to."], "notes_on_the_results": {"notes": ["Its volume ends 5% smaller than in the measured structure from which it began. The calculation leaves out thermal and zero-point expansion.", "The strongest bonds, judged by their lengths, form separate C₁₃H₁₁N groups, and the shortest contact between those is H–H at 2.32 Å. Between atoms other than H it is C–C at 3.48 Å.", "No moments survive from a start with parallel spins.", "The band gap is direct, at the zone-boundary point k = (0.5, 0, 0). Here k is in the reciprocal axes of the conventional cell."]}, "run_times": {"relaxation_and_ground_state": ["The learned potential PET-MAD, first guess at the structure, which DFT may not use (50 atoms): 30 s on 4 vCPUs (AMD EPYC).", "r²SCAN+rVV10 single point (50 atoms, 16 k-points, spin-polarised): 14 s on 16 vCPUs (AMD EPYC).", "r²SCAN+rVV10 relaxation, 2 runs (50 atoms): 24 s (90 k-points, 2 steps) and 39 s (16 k-points, 13 steps) on 16 vCPUs (AMD EPYC).", "r²SCAN+rVV10 single point with band energies, 2 runs (50 atoms, 24 k-points): 11 s (bands at 19 k-points) and 27 s (bands at 76 k-points) on 16 vCPUs (AMD EPYC).", "Together these used 33 vCPU-minutes."]}}